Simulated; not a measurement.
{"what": "the O 1s and Hf 4f XPS lines at a defect", "defect": "interstitial H", "place": "4.5 Å into the amorphous HfO₂ from interface 2, amorphous HfO₂ over amorphous Al₂O₃", "stack": "amorphous HfO₂ on amorphous Al₂O₃", "series": ["XPS lines: interstitial H in a stack of amorphous HfO₂ on amorphous Al₂O₃, by its depth at interface 2, amorphous HfO₂ over amorphous Al₂O₃"], "model": "The clean cell has 250 atoms and is 11.0 × 11.0 Å in the plane. It repeats 12 Å of amorphous HfO₂ and 11 Å of amorphous Al₂O₃, with no vacuum. The periodic stack has 12 Å of amorphous HfO₂ and 11 Å of amorphous Al₂O₃, with two abrupt interfaces and no hydrogen. Both glasses were melted and quenched together, with walls to keep their cations from mixing, on the learned potential NEP89, and then annealed on the learned potential PET-MAD, while a restraint kept the layers from polarising along the normal. This one was chosen from 8 that r²SCAN relaxed, by their energies, gaps, built-in fields and odd coordinations. r²SCAN aged it by keeping whichever of 210 local disturbances lowered it, and relaxed its atoms and its period at a fixed area. It is one model of many possible local structures.", "method": "XPS binding energies by ΔSCF in VASP 6.6.1, with plane waves to 420 eV and PAW potentials, in the screened hybrid HSE06, the meta-GGA r²SCAN and the GGA PBEsol, each self-consistent. A binding energy is the total energy with one core electron taken from one atom, less the ground state's, with the atoms held. The valence electrons relax about the hole. The hole is spherical and has no spin, and the other core electrons are frozen, so there are no multiplets, spin–orbit splittings, satellites or widths. The structures were relaxed beforehand in our DFT code's HSE06. The runs have the one k-point (¼, ¼, ¼). The electron leaves the cell, and the hole's periodic images are removed by this study's own solution of Komsa and Pasquarello's model, with the layers' calculated optical permittivities. That leaves a lone hole at its nearest interface, with the thick layer on each side going on for ever, and with any layer of under 8.5 Å between them as it is. No layer has free carriers. The defect has the lowest form that a search found near its site, from starts that were built by rule or proposed by learned potentials. It's named as it was built, and its bonds show what it became. Only a few of the added and near atoms have a hole. Most near ones were picked for a bond to an added atom or for the largest change of their potential in our DFT code, so they aren't typical. Each charge has the spin that a search for lower electronic states found in our DFT code, and keeps it with the hole. Of the charges that stayed at the defect, those given are up to three that HSE06 has lowest as the Fermi level crosses the gap of amorphous HfO₂, with the one at its top, and the neutral one of a bare O vacancy. None under −4 was tried, and those over +4 only for some impurities and added protons. The defect's own images are removed by that model too, with static permittivities, and its cell is lined up with the clean stack at the far atoms. The PAW files are Al_GW, H, Hf_sv_GW and O. VASP's warning from BRMIX comes once, as a charged cell's run starts from neutral atoms' densities, and is harmless there. Where mixing didn't settle, a run went on by direct minimisation, and any error from FEXCP is that first try's.", "known_errors": "Against measurements, this study's HSE06 values (r²SCAN's at metals) were off on average by 0.32 eV (28.4%) in 55 shifts of atoms at interfaces or defects (with the right sign in 50 of the 51 of 0.3 eV or more), 0.33 eV (12.1%) in 16 shifts between layers (with the right sign in 16 of the 16 of 0.3 eV or more) and 0.42 eV (42% of a typical shift of 1 eV) in 38 lines counted from another element's or from a metal's Fermi level. Our marks are 25% with nine right signs in ten for each of the first two groups, and 0.5 eV for the third. By those, the first misses. Without GeO₂'s values, whose miss led us to change Ge's PAW file, the first group was 0.29 eV (26.6%) off, and the first misses. 49 more measured values have no calculated one. A measured peak's assignment to a bonding is itself often inferred, and some were measured on another shell, as Ga's and Ge's 3d. Of the shifts in the first two groups, O's 12 were 0.50 eV (32.1%) off. As a test of the frozen core, HSE06's shifts between gas molecules were set against all-electron ΔSCF in PySCF: O 1s was, on average over 15 shifts, 0.02 eV (1%) off; Hf 4f was, on average over 3 shifts, 0.29 eV (21%) too large. In r²SCAN, a cell of twice the area moved six shifts in three clean stacks by up to 0.04 eV (4% of a shift of 1 eV), and a 4 × 4 mesh of k-points by up to 0.01. A shift between two layers includes this model's interface dipole. Its error can only be judged from the band offsets, which have the functional's own error too. In our DFT code's HSE06 its barrier for electrons from amorphous HfO₂ into amorphous Al₂O₃, as a mean over its interfaces, is 0.35 eV (126%) under the difference of their measured barriers on Si, and has the opposite sign, so which side's band edge is the higher is probably wrong here. Over this study's defects the size checks average 0.02, 0.03 and 0.07 eV at charges 0, ±1 and ±2 (about 9, 3 and 6% of the initial-state changes), though far-reaching forms have none. At ±3 and ±4, where few have one, the correction for the defect's images averages 0.4 eV (25%). No higher charge has one, so those are the least sure. ", "notes": ["With the defect in charge −1, 9 bonds beyond the defect's own atoms have formed or broken, so the changes include a rearrangement of the stack."], "conventions": "A shift is positive where the binding energy is higher, and counts from a layer's mean line in the clean stack: O 1s and Hf 4f from that of the amorphous HfO₂ and O 1s from that of the amorphous Al₂O₃. A mean line is that of the layer's regular inner atoms, with their mean initial state and the mean screening of up to three of them. A shift's initial-state part is that of the core's Kohn–Sham level in the ground state, and its final-state part is the rest, which comes from how the hole is screened. Where both layers have an element, each atom's shift counts from the layer in which it lies. No shift between the two layers is given, since this model's interface dipole is probably far from a real stack's. Each binding energy is calculated as a difference from the same line in a gas, and put on an absolute scale by the measured O 1s at 539.9 eV in H₂O (as given in Huang, J. Chem. Theory Comput., 20, 7990, 2024). A shift uses no measured value. The valence edge of amorphous HfO₂ is its bulk's, at the layer's middle in the clean stack, in each functional's own bands, and a crystal's includes spin–orbit coupling. Its distance from this cell's last filled level is our DFT code's, with r²SCAN's for PBEsol. A measurement from the Fermi level is higher by that level's height over the edge. An IAO charge is an atom's charge in our DFT code's intrinsic atomic orbitals, in HSE06, without the hole. Atoms keep their numbers in the clean stack. A depth counts from the plane that divides two layers, which an interface's own atoms can lie on either side of. Interface 1 is amorphous HfO₂ under amorphous Al₂O₃. Interface 2 is amorphous HfO₂ over amorphous Al₂O₃. Added atoms follow the last. A change is an atom's binding energy with the defect, less its own in the clean stack. Places in Å count from the defect's centre, with z across the layers. A size check is what a cell of twice the area, relaxed again, would add to a line's initial-state part, going by the potential at that atom in our DFT code's HSE06. The values don't include it.", "mean_lines_of_the_clean_stack": [{"line": "Hf 4f", "layer": "amorphous HfO₂", "inner_atoms": 21, "of_which_a_hole_counts_in_the_mean": 3, "shift_eV": "the zero", "Hf 4f binding energy from the valence edge of amorphous HfO₂, less that of gaseous HfF₄ from the vacuum, eV": {"HSE06": -11.55, "r²SCAN": -10.76, "PBEsol": -10.48}, "standard_deviation_of_their_initial_state_shifts_in_PBEsol_eV": 0.24, "slope_of_the_layer's_initial_state_shifts_along_z_in_PBEsol_eV_per_nm": 0.04, "part of the line that is screening by the other layers, in the continuum model, eV": 0.04}, {"line": "O 1s", "layer": "amorphous HfO₂", "inner_atoms": 39, "of_which_a_hole_counts_in_the_mean": 3, "shift_eV": "the zero", "O 1s binding energy from the valence edge of amorphous HfO₂, eV": {"HSE06": 527.45, "r²SCAN": 528.19, "PBEsol": 528.61}, "standard_deviation_of_their_initial_state_shifts_in_PBEsol_eV": 0.29, "slope_of_the_layer's_initial_state_shifts_along_z_in_PBEsol_eV_per_nm": 0.04, "part of the line that is screening by the other layers, in the continuum model, eV": 0.04}, {"line": "O 1s", "layer": "amorphous Al₂O₃", "inner_atoms": 39, "of_which_a_hole_counts_in_the_mean": 3, "shift_eV": "the zero", "standard_deviation_of_their_initial_state_shifts_in_PBEsol_eV": 0.45, "slope_of_the_layer's_initial_state_shifts_along_z_in_PBEsol_eV_per_nm": -0.36, "part of the line that is screening by the other layers, in the continuum model, eV": -0.07}], "the_same_atoms_in_the_clean_stack": [{"atom": "O97", "place": "4.1 Å into the amorphous HfO₂ from interface 2", "bonds_angstrom": {"Hf1": 2.034, "Hf10": 2.1, "Hf33": 2.151}, "bond_angles_degrees": [110, 122, 127], "iao_charge": -0.75, "O 1s shift, eV": {"HSE06": -0.45, "r²SCAN": -0.45, "PBEsol": -0.39}, "parts_of_PBEsol's_shift_eV": {"initial_state": -0.4, "final_state": 0.01}}, {"atom": "Hf26", "place": "5.9 Å into the amorphous HfO₂ from interface 1", "bonds_angstrom": {"O111": 1.928, "O246": 2.037, "O56": 2.038, "O104": 2.128, "O249": 2.203, "O54": 2.233}, "iao_charge": 1.54, "Hf 4f shift, eV": {"HSE06": -0.33, "r²SCAN": -0.31, "PBEsol": -0.29}, "parts_of_PBEsol's_shift_eV": {"initial_state": -0.36, "final_state": 0.07}}, {"atom": "O246", "place": "5.8 Å into the amorphous HfO₂ from interface 1", "bonds_angstrom": {"Hf26": 2.037, "Hf33": 2.064, "Hf4": 2.082}, "bond_angles_degrees": [103, 108, 145], "iao_charge": -0.75, "O 1s shift, eV": {"HSE06": -0.16, "r²SCAN": -0.17, "PBEsol": -0.14}, "parts_of_PBEsol's_shift_eV": {"initial_state": -0.25, "final_state": 0.11}}], "with_the_defect": [{"charge": "+1", "net_spin_moment_mu_B": 0, "Fermi levels at which our DFT code's HSE06 has it lowest of the charges that stayed at the defect, in eV over the valence edge of amorphous HfO₂ where that layer comes nearest, in a gap of 5.55 eV": [0.0, 3.44], "place": "4.7 Å into the amorphous HfO₂ from interface 2", "new_bonds_angstrom": {"O97–H251": 1.0}, "atoms_with_a_hole": [{"atom": "O97", "which": "bonded to the added H", "place": "4.2 Å into the amorphous HfO₂ from interface 2", "bonds_angstrom": {"H251": 0.999, "Hf1": 2.143, "Hf33": 2.314, "Hf10": 2.342}, "iao_charge": -0.76, "O 1s shift, eV": {"HSE06": 1.47, "r²SCAN": 1.44, "PBEsol": 1.34}, "parts_of_PBEsol's_shift_eV": {"initial_state": 0.8, "final_state": 0.54}, "change_eV": {"HSE06": 1.92, "r²SCAN": 1.88, "PBEsol": 1.73}, "parts_of_PBEsol's_change_eV": {"initial_state": 1.21, "final_state": 0.52}, "size_check_eV": 0.03}, {"atom": "Hf26", "which": "3.0 Å from the defect's centre", "place": "5.9 Å into the amorphous HfO₂ from interface 1", "bonds_angstrom": {"O111": 1.924, "O56": 2.018, "O246": 2.055, "O104": 2.11, "O249": 2.221, "O54": 2.232}, "iao_charge": 1.54, "Hf 4f shift, eV": {"HSE06": -0.17, "r²SCAN": -0.16, "PBEsol": -0.15}, "parts_of_PBEsol's_shift_eV": {"initial_state": -0.23, "final_state": 0.08}, "change_eV": {"HSE06": 0.16, "r²SCAN": 0.15, "PBEsol": 0.14}, "parts_of_PBEsol's_change_eV": {"initial_state": 0.13, "final_state": 0.01}, "size_check_eV": 0.01}, {"atom": "O246", "which": "1.5 Å from the defect's centre", "place": "5.9 Å into the amorphous HfO₂ from interface 1", "bonds_angstrom": {"Hf26": 2.055, "Hf4": 2.12, "Hf33": 2.125}, "bond_angles_degrees": [98, 108, 144], "iao_charge": -0.78, "O 1s shift, eV": {"HSE06": 0.31, "r²SCAN": 0.29, "PBEsol": 0.3}, "parts_of_PBEsol's_shift_eV": {"initial_state": 0.15, "final_state": 0.15}, "change_eV": {"HSE06": 0.47, "r²SCAN": 0.46, "PBEsol": 0.44}, "parts_of_PBEsol's_change_eV": {"initial_state": 0.4, "final_state": 0.04}, "size_check_eV": 0.0}], "near_atoms_angstrom": {"H251": [0.0, 0.0, 0.0], "O97": [-0.42, 0.8, -0.42], "O246": [0.13, -0.64, 1.4], "Hf33": [-1.43, 0.78, 1.66], "Hf1": [1.35, 1.84, -1.02], "O114": [2.41, 0.67, 0.49], "O42": [0.22, 0.28, -2.68], "Hf10": [-1.83, -0.23, -1.98], "O70": [-2.76, -0.01, -0.22], "O87": [-0.68, -1.97, -2.06], "Hf4": [1.62, 0.35, 2.54], "Hf26": [0.58, -2.64, 1.39], "O77": [0.28, 1.92, 2.38], "O249": [2.3, -2.14, 0.08], "O57": [0.44, 3.33, -0.03], "O111": [-0.81, -3.33, 0.26], "O58": [-2.13, 2.6, 0.97]}, "PBEsol's initial-state changes of the near atoms' lines, with no hole, eV": {"O97 1s": 1.21, "O246 1s": 0.4, "Hf33 4f": 0.29, "Hf1 4f": 0.27, "O114 1s": 0.18, "O42 1s": 0.08, "Hf10 4f": 0.32, "O70 1s": 0.08, "O87 1s": 0.14, "Hf4 4f": 0.27, "Hf26 4f": 0.13, "O77 1s": 0.21, "O249 1s": 0.14, "O57 1s": 0.22, "O111 1s": 0.12, "O58 1s": 0.26}}, {"charge": "−1", "net_spin_moment_mu_B": 0, "Fermi levels at which our DFT code's HSE06 has it lowest of the charges that stayed at the defect, in eV over the valence edge of amorphous HfO₂ where that layer comes nearest, in a gap of 5.55 eV": [3.45, 5.55], "place": "4.2 Å into the amorphous HfO₂ from interface 2", "new_bonds_angstrom": {"Hf3–O86": 2.24, "Hf6–O79": 2.68, "Hf8–O90": 2.26, "Hf9–O249": 2.3, "Hf26–H251": 1.98, "Hf37–H251": 1.98, "Hf40–O111": 2.22}, "broken_bonds_angstrom": {"Hf3–O207": 2.85, "Hf37–O86": 3.08, "Hf38–O46": 3.0, "O86–Al161": 2.49}, "atoms_with_a_hole": [{"atom": "O97", "which": "3.8 Å from the defect's centre", "place": "4.1 Å into the amorphous HfO₂ from interface 2", "bonds_angstrom": {"Hf1": 2.051, "Hf10": 2.088, "Hf33": 2.136}, "bond_angles_degrees": [109, 124, 126], "iao_charge": -0.76, "O 1s shift, eV": {"HSE06": -0.46, "r²SCAN": -0.46, "PBEsol": -0.41}, "parts_of_PBEsol's_shift_eV": {"initial_state": -0.43, "final_state": 0.02}, "change_eV": {"HSE06": -0.01, "r²SCAN": -0.01, "PBEsol": -0.01}, "parts_of_PBEsol's_change_eV": {"initial_state": -0.03, "final_state": 0.02}}, {"atom": "Hf26", "which": "bonded to the added H", "place": "5.7 Å into the amorphous HfO₂ from interface 1", "bonds_angstrom": {"H251": 1.978, "O246": 2.034, "O111": 2.038, "O56": 2.063, "O54": 2.148, "O104": 2.148, "O249": 2.304}, "iao_charge": 1.42, "Hf 4f shift, eV": {"HSE06": -0.57, "r²SCAN": -0.53, "PBEsol": -0.52}, "parts_of_PBEsol's_shift_eV": {"initial_state": -0.49, "final_state": -0.03}, "change_eV": {"HSE06": -0.24, "r²SCAN": -0.23, "PBEsol": -0.23}, "parts_of_PBEsol's_change_eV": {"initial_state": -0.13, "final_state": -0.1}}, {"atom": "O246", "which": "2.8 Å from the defect's centre", "place": "5.8 Å into the amorphous HfO₂ from interface 1", "bonds_angstrom": {"Hf26": 2.034, "Hf33": 2.097, "Hf4": 2.121}, "bond_angles_degrees": [101, 104, 149], "iao_charge": -0.77, "O 1s shift, eV": {"HSE06": -0.28, "r²SCAN": -0.28, "PBEsol": -0.26}, "parts_of_PBEsol's_shift_eV": {"initial_state": -0.31, "final_state": 0.05}, "change_eV": {"HSE06": -0.12, "r²SCAN": -0.12, "PBEsol": -0.12}, "parts_of_PBEsol's_change_eV": {"initial_state": -0.07, "final_state": -0.05}}], "near_atoms_angstrom": {"H251": [0.0, 0.0, 0.0], "Hf26": [-0.05, 0.06, 1.98], "Hf37": [-1.5, -1.12, -0.66], "O111": [-1.6, -1.12, 1.38], "O249": [2.02, 0.65, 1.15], "O87": [-1.7, 0.71, -1.56], "O56": [1.07, -1.65, 1.71], "O193": [1.34, 0.69, -2.23], "O246": [-0.65, 2.0, 1.89], "O236": [-0.49, -1.34, -2.72], "O79": [-0.66, -2.94, -0.69], "Hf7": [2.49, 1.71, -0.68], "Hf5": [2.8, -1.26, 0.61], "Hf34": [-0.4, 0.86, -3.14], "O92": [1.88, -2.68, -0.71], "O207": [3.42, -0.13, -0.98], "O42": [-0.48, 2.9, -2.22], "O97": [-1.35, 3.6, -0.1]}, "PBEsol's initial-state changes of the near atoms' lines, with no hole, eV": {"Hf26 4f": -0.13, "Hf37 4f": 0.11, "O111 1s": 0.32, "O249 1s": 0.12, "O87 1s": 0.16, "O56 1s": 0.08, "O193 1s": -0.11, "O246 1s": -0.07, "O236 1s": 0.02, "O79 1s": 0.15, "Hf7 4f": 0.13, "Hf5 4f": -0.16, "Hf34 4f": 0.0, "O92 1s": -0.08, "O207 1s": -0.4, "O42 1s": 0.11}}], "agreement_of_the_functionals_on_the_changes": {"margin": 0.1, "all methods": {"on_each_atom's_sign": {"agree": 5, "disagree": 0, "too_close_to_tell": 1}, "on_each_pair's_order": {"agree": 15, "disagree": 0}}, "r²SCAN against HSE06": {"on_each_atom's_sign": {"agree": 5, "disagree": 0, "too_close_to_tell": 1}, "on_each_pair's_order": {"agree": 15, "disagree": 0}, "mean_difference": -0.00833, "mean_absolute_difference_as_percent_of_the_mean_size": 2.4, "mean_absolute_difference_in_changes_between_atoms_as_percent_of_their_mean_size": 2.3}, "PBEsol against HSE06": {"on_each_atom's_sign": {"agree": 5, "disagree": 0, "too_close_to_tell": 1}, "on_each_pair's_order": {"agree": 15, "disagree": 0}, "mean_difference": -0.0383, "mean_absolute_difference_as_percent_of_the_mean_size": 8.6, "mean_absolute_difference_in_changes_between_atoms_as_percent_of_their_mean_size": 8.7}}, "median minutes for one hole on 32 CPUs, with each functional starting from the last one's orbitals": {"PBEsol": 4.7, "r²SCAN": 4.6, "HSE06": 31.0}, "run_times": ["single points of the ground state in VASP, in PBEsol, then r²SCAN, then HSE06, 3 runs (250 to 251 atoms): 2,597 to 3,601 s each on 32 vCPUs (AMD EPYC, Intel Xeon).", "single points with a core hole in VASP, in PBEsol, then r²SCAN, then HSE06, 18 runs (250 to 251 atoms): 1,602 to 3,916 s each on 32 vCPUs (AMD EPYC, Intel Xeon)."]}